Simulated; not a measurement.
{"formula": "BaMg3Ga2", "space_group": "Immm", "property": "relaxed structure and formation energy", "method": {"name": "r²SCAN", "program": "dft", "known_error": "On alloys and other crystals with few anions or none in our tests, it missed measured formation enthalpies by 0.05 eV per atom and volumes by 1.5% on average. Its competing phases and elements may have used any of our builds. Put on one zero, their energies agreed within 0.13 meV per atom in nine of ten, but about one magnetic run in fifty ended in another state."}, "notes": ["A learned potential took the relaxation's first steps, and DFT finished it. No distortion of lower symmetry was looked for, except any that an order of spins or orbitals brings, so the crystal may be unstable against one.", "The hull is built from a list of measured and predicted phases of these elements, in the same method. Most of those were relaxed by a learned potential and then loosely by DFT, which in a few left the potential's cell as it was.", "The states at the Fermi level are averaged over about 0.1 eV.", "A label such as Mg1 counts that element's sites, in the structure's order.", "The formation energy is relative to bcc Ba, hcp Mg and α-Ga."], "values": {"formation_energy_eV_per_atom": -0.308, "energy_above_hull_meV_per_atom": 24, "cohesive_energy_eV_per_atom": 2.45, "band_gap_eV": 0.0, "states_at_fermi_level_per_eV_per_atom": 0.35, "unenhanced_sommerfeld_coefficient_mJ_per_K2_per_mol_of_atoms": 0.82, "density_g_per_cm3": 3.93, "volume_Å3_per_atom": 24.64, "magnetic_order": "none", "dimensions_of_bonding": 3, "is_polar": false, "nearest_neighbours_Å": {"Mg–Ga": 2.69, "Ga–Ga": 2.85, "Ba–Ga": 3.41}, "neighbours": {"Ba": "6 Ga (2 at 3.41 and 4 at 3.80 Å), 1 Ba at 3.51 Å and 8 Mg (4 at 3.59, 2 at 3.85 and 2 at 3.97 Å)", "Mg1": "5 Ga (1 at 2.69 and 4 at 2.98 Å), 5 Mg (1 at 2.77 and 4 at 3.17 Å) and 2 Ba at 3.97 Å", "Mg2": "4 Ga (1 at 2.77, 2 at 2.84 and 1 at 3.10 Å), 5 Mg (1 at 2.94, 2 at 3.17 and 2 at 3.30 Å) and 3 Ba (2 at 3.59 and 1 at 3.85 Å)", "Ga1": "1 Ga at 2.85 Å, 6 Mg (4 at 2.98 and 2 at 3.10 Å) and 4 Ba at 3.80 Å", "Ga2": "7 Mg (1 at 2.69, 2 at 2.77 and 4 at 2.84 Å) and 2 Ba at 3.41 Å"}, "lowest_mixture_of_other_formulas": [{"formula": "BaMg2Ga2", "space_group": "I4/mmm", "share_of_atoms": 0.556, "formation_energy_eV_per_atom": -0.389, "structure_is_from": "OQMD"}, {"formula": "BaMg5Ga2", "space_group": "Immm", "share_of_atoms": 0.444, "formation_energy_eV_per_atom": -0.261, "structure_is_from": "OQMD"}], "energy_above_that_mixture_meV_per_atom": 24}, "structure": {"cell": {"a": 4.448, "b": 7.901, "c": 16.824}, "sites": [["Ba", "4i", 0, 0, 0.3956], ["Mg", "4j", 0.5, 0, 0.0822], ["Mg", "8l", 0, 0.186, 0.184], ["Ga", "4g", 0, 0.1804, 0], ["Ga", "4j", 0.5, 0, 0.2423]], "relaxed_in": "r²SCAN", "before_relaxation": {"source": "a calculated one from the Alexandria database", "space_group": "Immm", "cell": {"a": 4.463, "b": 7.985, "c": 16.993}, "sites": [["Ba", "4i", 0, 0, 0.3941], ["Mg", "4j", 0.5, 0, 0.0826], ["Mg", "8l", 0, 0.1859, 0.1845], ["Ga", "4g", 0, 0.1832, 0], ["Ga", "4j", 0.5, 0, 0.2426]]}}, "notes_on_the_results": {"notes": ["Another structure of this formula, one from Alexandria in space group C2/m, lies 15 meV per atom below the crystal. That structure has a formation energy of −0.323 eV per atom and 25.6 Å³ per atom, and is listed with 12 atoms in its primitive cell. On its own mesh of k-points, that structure's gap is zero in r²SCAN.", "No moments survive from a start with parallel spins."]}, "run_times": {"relaxation_and_ground_state": ["The learned potential PET-MAD, first guess at the structure, which DFT may not use (12 atoms): 14 s on 4 vCPUs (Intel Xeon).", "r²SCAN single point, 3 runs (12 atoms): from 13 s (135 k-points, light settings) to 20 s (135 k-points, spin-polarised, light settings) on 4 vCPUs (AMD EPYC), summing to 49 s.", "r²SCAN single point (12 atoms, 384 k-points): 7 s on 16 vCPUs (AMD EPYC).", "r²SCAN relaxation (12 atoms, 135 k-points, 5 steps): 6 s on 16 vCPUs (AMD EPYC).", "r²SCAN single point with band energies (12 atoms, 160 k-points, bands at 164 k-points): 36 s on 16 vCPUs (Intel Xeon).", "Together these used 17 vCPU-minutes."]}}